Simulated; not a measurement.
{"formula": "BaVSe3", "space_group": "P6_3/mmc", "property": "phonon spectrum", "method": {"name": "harmonic phonons by finite displacements in r²SCAN", "program": "Our DFT code for the forces and phonopy 4.13 for the interpolation, with our own scripts for the force constants and sums", "known_error": "In our tests of r²SCAN, 11 of 136 crystals with a measured structure had an imaginary mode, and in 7 crystals whose lowest mode was at 20i to 73i cm⁻¹, VASP's lay within 9 cm⁻¹ of it."}, "notes": ["The force constants are from frozen waves at 4 distinct wavevectors, on a superlattice that is at least 12 Å across.", "The electrons are smeared by 0.15 eV, which weakens any anomaly that comes from the Fermi surface.", "The zone's boundary is listed only where a wave doubles the cell.", "The k-points can move a metal's low modes far: in our tests a denser mesh raised one by half in one metal, and made a large imaginary one real in another.", "The spectrum is that of this magnetic state, and weak moments that the real metal lacks could hide an instability.", "The dispersion's lines are in the reciprocal axes of the conventional cell, and run from Γ up to the wave that doubles the primitive cell. A point with * is interpolated, which is least sure for the lowest branches, and can make a real mode imaginary.", "A negative frequency is an imaginary one.", "The remaining notes are on the crystal's structure and ground state.", "A real form can lie above another if it is made at high pressure or temperature. DFT can also misrank two forms, as r²SCAN puts rutile above anatase, and hcp Co above bcc.", "Without a U, r²SCAN can turn an insulating sulfide or selenide with moments into a metal, as r²SCAN did GaV₄S₈ in our tests, though most such metals had no gap in HSE06 either.", "r²SCAN can give a metal moments that are too large, or that the real one lacks, and can choose the wrong order."], "caution": "Some of these results are doubtful; see the notes after them.", "structure": {"cell": {"a": 6.983, "c": 6.024}, "sites": [["Ba", "2c", "1/3", "2/3", 0.25], ["V", "2a", 0, 0, 0], ["Se", "6h", 0.8333, 0.6666, 0.25]], "relaxed_in": "r²SCAN", "starting_structure": "a measured one from the Crystallography Open Database"}, "values": {"has_imaginary_modes": true, "most_imaginary_frequency_cm-1": -68, "most_imaginary_at": "M", "highest_frequency_cm-1": 327, "optical_frequencies_at_gamma_cm-1": [-65, -65, -30, 38, 47, 48, 52, 52, 64, 64, 70, 70, 78, 105, 105, 119, 119, 159, 159, 160, 160, 165, 176, 196, 196, 204, 327], "frequencies_at_zone_boundary_cm-1": {"M": [-68, -59, -25, 37, 39, 42, 44, 45, 54, 63, 70, 71, 75, 89, 95, 96, 107, 110, 118, 124, 153, 156, 159, 162, 162, 173, 191, 220, 260, 307], "A": [-41, -41, -41, -41, 39, 39, 45, 45, 46, 46, 46, 46, 86, 86, 86, 86, 118, 118, 125, 125, 125, 125, 170, 170, 170, 170, 182, 182, 236, 236], "L": [-40, -40, 20, 20, 46, 46, 49, 49, 65, 65, 68, 68, 88, 88, 96, 96, 112, 112, 135, 135, 145, 145, 169, 169, 173, 173, 203, 203, 226, 226]}, "dispersion_cm-1": {"(ζ, 0, 0)": {"ζ = 0": [-65, -65, -30, 0, 0, 0, 38, 47, 48, 52, 52, 64, 64, 70, 70, 78, 105, 105, 119, 119, 159, 159, 160, 160, 165, 176, 196, 196, 204, 327], "ζ = 1/4*": [-66, -62, -18, 21, 36, 38, 46, 46, 49, 53, 60, 69, 70, 71, 84, 87, 105, 111, 116, 122, 155, 159, 159, 160, 163, 175, 190, 209, 237, 318], "ζ = 1/2": [-68, -59, -25, 37, 39, 42, 44, 45, 54, 63, 70, 71, 75, 89, 95, 96, 107, 110, 118, 124, 153, 156, 159, 162, 162, 173, 191, 220, 260, 307]}, "(ζ, ζ, 0)": {"ζ = 0": [-65, -65, -30, 0, 0, 0, 38, 47, 48, 52, 52, 64, 64, 70, 70, 78, 105, 105, 119, 119, 159, 159, 160, 160, 165, 176, 196, 196, 204, 327], "ζ = 1/3*": [-65, -65, -31, 41, 41, 42, 49, 49, 58, 72, 72, 75, 87, 87, 89, 97, 105, 105, 123, 123, 157, 157, 158, 162, 163, 163, 188, 247, 247, 304], "ζ = 1/2": [-68, -59, -25, 37, 39, 42, 44, 45, 54, 63, 70, 71, 75, 89, 95, 96, 107, 110, 118, 124, 153, 156, 159, 162, 162, 173, 191, 220, 260, 307]}, "(0, 0, ζ)": {"ζ = 0": [-65, -65, -30, 0, 0, 0, 38, 47, 48, 52, 52, 64, 64, 70, 70, 78, 105, 105, 119, 119, 159, 159, 160, 160, 165, 176, 196, 196, 204, 327], "ζ = 5/24*": [-67, -67, -20, -20, -16, 35, 47, 48, 50, 50, 59, 61, 61, 83, 83, 100, 100, 118, 118, 119, 144, 144, 154, 169, 169, 181, 184, 184, 203, 309], "ζ = 1/4*": [-66, -66, -21, -21, -4, 38, 47, 47, 49, 49, 60, 60, 68, 86, 86, 97, 97, 118, 118, 132, 141, 141, 150, 170, 170, 181, 181, 182, 203, 301], "ζ = 1/2": [-41, -41, -41, -41, 39, 39, 45, 45, 46, 46, 46, 46, 86, 86, 86, 86, 118, 118, 125, 125, 125, 125, 170, 170, 170, 170, 182, 182, 236, 236]}}, "density_of_states": {"bin_width_cm-1": 20, "percent_of_modes": [1, 5, 17, 10, 11, 8, 7, 9, 11, 5, 3, 2, 1, 1, 1, 1, 0], "percent_imaginary": 8.6}, "mean_frequency_cm-1": null, "zero_point_energy_meV_per_atom": null, "vibrational_entropy_J_per_K_mol_atoms": null, "isochoric_heat_capacity_J_per_K_mol_atoms": null}, "ground_state": {"method": "r²SCAN", "program": "our DFT code", "energy_above_hull_meV_per_atom": 21, "magnetic_order": "ferromagnetic"}, "notes_on_the_results": {"notes": ["The imaginary modes weren't calculated again with more k-points, although too few can make one where the bands are steep.", "There are imaginary modes at 4 of the 4 wavevectors that were calculated. The lowest calculated mode is 68i cm⁻¹ at M. It has 84% of its kinetic energy on V and 16% on Se, and moves the atoms mostly perpendicular to c. V moves furthest. So in r²SCAN the crystal would distort at 0 K, but that functional can invent such a mode in a magnetic metal. In our test it gave a stable ferromagnet (hcp Co) a mode of about 250i cm⁻¹ in two codes, where PBEsol has a real one at 266 cm⁻¹.", "The sums over the modes don't count as values, since they need every mode to be real. With every imaginary mode, which is 8.6% of all, taken as a real one of the same size, the sums over the zone give a mean frequency of 110 cm⁻¹, a zero-point energy of 20.4 meV per atom, and at 298 K an entropy of 46.2 and a heat capacity of 24.2 J/(K·mol of atoms).", "The forces are those of its calculated ferromagnetic order at 0 K.", "The remaining notes are on the crystal's structure and ground state.", "Another structure of this formula, one from the Materials Project in space group Cmc2_1, lies 15 meV per atom below the crystal."]}, "run_times": {"this_property": ["Our DFT code, r²SCAN single point (10 atoms, 384 k-points, spin-polarised): 56 s on 4 vCPUs (AMD EPYC).", "Our DFT code, r²SCAN single point, 19 runs (spin-polarised): from 74 s (10 atoms, 384 k-points) to 4.8 min (20 atoms, 192 k-points) on 16 vCPUs (AMD EPYC), summing to 61 min.", "phonopy, phonon spectrum and thermal properties from given force constants (10 atoms): 1 s on 4 vCPUs (Intel Xeon).", "phonopy, phonon density of states from given force constants (10 atoms): 1 s on 4 vCPUs (Intel Xeon).", "phonopy, phonon dispersion from given force constants (10 atoms): 1 s on 4 vCPUs (Intel Xeon).", "Together these used 16 vCPU-hours."]}}